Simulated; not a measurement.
{"formula": "CaLaAu2Zn2", "space_group": "P-3m1", "property": "Bader charges", "method": {"name": "r²SCAN, with Bader's analysis of the density", "program": "our DFT code", "known_error": "In our tests on over 100 crystals, our DFT code's and VASP's mean charges of an element differed by 0.01 e in the median, and by about 0.3 e at most, in perchlorates, where our DFT code's match a calculation with all the electrons."}, "notes": ["A Bader charge is not an oxidation state: in a salt it's usually smaller, and in an alloy it also counts how the atoms share the space.", "Our own script averages the atoms' charges, and gives any maximum of the density on a bond between two like atoms of a non-metal or metalloid to those atoms.", "Electrons between the atoms, as in an electride, count as an atom's unless the density has a maximum there.", "The values leave out spin–orbit coupling."], "values": {"mean_charges_e": {"Ca": 1.41, "La": 1.58, "Au": -1.39, "Zn": -0.11}, "mean_basin_volumes_Å3": {"Ca": 13.9, "La": 22.7, "Au": 30.6, "Zn": 19.1}}, "structure": {"cell": {"a": 4.547, "c": 7.589}, "sites": [["Ca", "1a", 0, 0, 0], ["La", "1b", 0, 0, 0.5], ["Au", "2d", "1/3", "2/3", 0.2422], ["Zn", "2d", "1/3", "2/3", 0.764]], "relaxed_in": "r²SCAN", "starting_structure": "a calculated one from the Alexandria database"}, "ground_state": {"method": "r²SCAN", "program": "our DFT code", "energy_above_hull_meV_per_atom": 18, "magnetic_order": "none"}, "run_times": {"this_property": ["Our DFT code, r²SCAN single point with Bader charges (6 atoms, 847 k-points): 21 s on 4 vCPUs (AMD EPYC)."]}}